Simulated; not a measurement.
{"molecule": "Sn(iPr)", "what": "The cross section and rate for the ionisation of isopropyltin by electrons, with its polarisability, in the gas", "formula": "C3H7Sn", "ligands": {"iPr": "isopropyl"}, "about": "Each species is calculated as one molecule in vacuum, in its lowest form found. Molecules are chosen to fill series, and some have never been made.", "series": ["The ions of M(iPr), in the gas", "The ions of SnX, in the gas", "The ions of SnHₙ(iPr), in the gas", "The ions of SnMeₙ(iPr), in the gas", "The ions of Sn(iPr)(NMe2)ₙ, in the gas"], "method": {"structure": "The lowest form found of the neutral, a doublet, from starts that the learned potential OrbMol-v2 proposed. It was relaxed in ωB97X-D3(BJ), in PySCF.", "cross_section": "The binary-encounter-Bethe (BEB) model of Kim and Rudd (Phys. Rev. A 50, 3954), a formula with no fitted constant, on the binding and kinetic energies of Hartree–Fock orbitals from PySCF 2.15.1. Those are in def2-TZVP. The level with the largest share (95%) of the orbital that ωB97X-D3(BJ)'s ion lacks is moved to ωB97M-V's vertical ionisation energy, as is any that lies above that, and the others keep Hartree–Fock's energies, which are often too deep. The rates depend strongly on those levels, so they're rougher than the peak. It's the total over all the ions that a collision gives, but leaves out excitation followed by autoionisation. Orbitals of like energies are listed together. Atoms beyond Ne have that basis uncontracted, and SBKJC core potentials, after Huo and Kim (Chem. Phys. Lett. 319, 576). Ionisation from those cores is left out.", "on_G₀W₀'s_levels": "The same sum, on ωB97X-D3(BJ)'s orbitals in that basis, with their binding energies from PySCF's G₀W₀ (density-fitted, by analytic continuation), and with no level moved. Each estimates a band of the photoelectron spectrum, without spin–orbit coupling, though beyond about 20 eV a real band often breaks up into satellites. Levels that DFT puts deeper than 40 eV only keep DFT's energies, and are marked so. A level's make-up is Löwdin's, in the free atoms' orbitals. Each spin has levels of its own, which only roughly stand for the ion's multiplets.", "dipole_and_polarisability": "ωB97M-V without its VV10 term, in PySCF, with all electrons in x2c-TZVPPall and diffuse functions. The polarisability is the electronic part alone, from the dipole in small static fields."}, "checks_against_measurements": ["On 13 measured peak cross sections of main-group molecules (etchants, CO2 and halides of Si, Ga, Ge and Sn), BEB on Hartree–Fock's levels is off by a mean of 1.54 Å² (20.6%), and it misses the limits that were set beforehand (20% in values, 50% in their differences, and 85% of those with the right sign). Its mean signed error is -9.8%, and its largest is 3.71 Å². Its differences between related molecules are 38% off, and 10 of the 11 that are clearly not zero have the right sign. On those 13, BEB on G₀W₀'s levels is off by 22.7%, and misses the limits too. On 7 more (alcohols, oxides of nitrogen and C2H2), which are too few to judge, the two are off by 12.5% and 20.6%, or 16.1% and 19.5% with a rough value for SiMe4.", "The rates, and the cross sections away from the peak, aren't checked.", "On 240 measured photoelectron bands up to 20 eV, of 50 small closed-shell molecules with no metal (matched in order), G₀W₀ is off by a mean of 0.24 eV (1.6%) and at most 1.0 eV, which passes the limit of 3% that was set beforehand. On 58 measured first bands of closed shells, many with heavy atoms, G₀W₀ is off by a mean of 0.15 eV (1.3%) and at most 0.5 eV, which passes the limit of 3% that was set beforehand. Radicals' aren't checked.", "On 16 measured polarisabilities (of hydrides, halides, three metallocenes and OsO4), ωB97M-V is off by a mean of 0.31 Å³ (3.6%), which passes the limit of 6% that was set beforehand, as do its trends. It had no case like this one, so this counts as unchecked."], "vertical_ionisation_energy_eV": {"ωB97M-V": 6.61, "PBE0-D3(BJ)": 6.64, "r²SCAN-D4": 6.75, "B2GP-PLYP-D3(BJ)": 6.59, "CCSD(T)": 6.66}, "Hartree–Fock_orbitals_[binding_eV,kinetic_eV,electrons]": [[6.8, 8.9, 1, "moved to the ionisation energy"], [8.3, 19.9, 1], [8.6, 21.7, 1], [12.8, 21.0, 1], [13.0, 29.7, 3], [13.1, 33.4, 1], [14.0, 17.4, 1], [14.6, 26.8, 2], [15.1, 27.6, 2], [16.4, 24.2, 2], [16.8, 22.0, 1], [17.1, 19.3, 1], [21.3, 32.6, 2], [25.3, 34.8, 2], [28.5, 34.0, 2], [305.2, 435.9, 6]], "BEB_cross_section_Å²": {"8 eV": 0.492, "10 eV": 1.53, "12 eV": 2.5, "15 eV": 4.0, "20 eV": 6.91, "30 eV": 10.6, "50 eV": 13.0, "70 eV": 13.1, "100 eV": 12.3, "200 eV": 9.21, "500 eV": 5.19, "1000 eV": 3.09}, "its_peak": {"eV": 60, "Å²": 13.2}, "BEB_rate_coefficient_for_Maxwellian_electrons_m³_per_s": {"kT = 2 eV": {"value": 1.6e-15, "with_the_methods'_highest_and_lowest_ionisation_energies": [1.5e-15, 1.6e-15]}, "kT = 3 eV": {"value": 7.4e-15, "with_the_methods'_highest_and_lowest_ionisation_energies": [7.1e-15, 7.5e-15]}, "kT = 5 eV": {"value": 3.1e-14, "with_the_methods'_highest_and_lowest_ionisation_energies": [3e-14, 3.1e-14]}, "kT = 10 eV": {"value": 1.2e-13, "with_the_methods'_highest_and_lowest_ionisation_energies": [1.2e-13, 1.2e-13]}}, "on_G₀W₀'s_levels": {"G₀W₀_levels_[binding_eV,kinetic_eV,electrons,make-up]": [[6.6, 9.3, 1, "96% Sn 5p"], [8.2, 22.3, 1, "40% C 2p, 33% Sn 5p"], [8.5, 23.2, 1, "43% C 2p, 32% Sn 5p"], [12.2, 30.1, 2, "56% C 2p, 40% H 1s"], [12.2, 34.3, 2, "75% C 2p, 22% H 1s"], [12.6, 17.6, 1, "55% Sn 5s, 27% C 2p"], [13.3, 18.6, 1, "48% Sn 5s, 28% C 2p"], [13.7, 27.3, 2, "59% C 2p, 38% H 1s"], [14.1, 28.3, 2, "69% C 2p, 28% H 1s"], [15.3, 25.0, 2, "66% C 2p, 26% H 1s"], [15.6, 20.3, 1, "64% C 2p, 20% H 1s"], [15.7, 18.1, 1, "58% C 2p, 23% Sn 5s"], [19.0, 33.0, 2, "32% C 2s, 30% H 1s"], [22.3, 35.7, 2, "48% C 2s, 34% H 1s"], [24.6, 34.7, 2, "63% C 2s, 24% H 1s"], [279.3, 435.5, 6, "99% C 1s", "DFT's"]], "BEB_cross_section_Å²": {"8 eV": 0.47, "10 eV": 1.51, "12 eV": 2.46, "15 eV": 4.3, "20 eV": 7.59, "30 eV": 11.7, "50 eV": 14.2, "70 eV": 14.2, "100 eV": 13.3, "200 eV": 9.91, "500 eV": 5.57, "1000 eV": 3.31}, "its_peak": {"eV": 60, "Å²": 14.4}, "BEB_rate_coefficient_for_Maxwellian_electrons_m³_per_s": {"kT = 2 eV": 1.6e-15, "kT = 3 eV": 7.7e-15, "kT = 5 eV": 3.3e-14, "kT = 10 eV": 1.3e-13}, "agreement": "Its first level, at 6.64 eV, is 2% above ωB97M-V's vertical ionisation energy without its spin–orbit shift. Its peak is 9% above that on Hartree–Fock's levels, and its rate at kT = 3 eV is 4% above theirs."}, "in_ωB97M-V": {"dipole_moment_D": 0.62, "mean_polarisability_Å³": 13.7}, "atoms_in_ωB97X-D3(BJ)_Å": "Sn 0.000 0.000 0.000; C 0.278 1.560 -2.501; C 1.164 0.543 -1.773; C 1.500 -0.646 -2.669; H -0.679 1.114 -2.799; H 0.756 1.922 -3.418; H 0.059 2.439 -1.884; H 2.087 1.041 -1.460; H 2.145 -1.372 -2.163; H 0.592 -1.175 -2.978; H 2.021 -0.327 -3.581", "run_times": ["ωB97X-D3(BJ) relaxations of a neutral species, with its vibrations, and its single points in four functionals and with spin–orbit coupling, and its ions at that structure, its Hartree–Fock orbitals and its dipole in small fields, in PySCF (11 atoms): 1,081 s on 4 vCPUs (AMD EPYC).", "ωB97X-D3(BJ) single points of a neutral and its cation, with the neutral's Hartree–Fock orbitals and G0W0 levels, in PySCF (11 atoms): 39 s on 4 vCPUs (Intel Xeon)."]}